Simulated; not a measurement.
{"title": "Dissociative adsorption, on bare Rh(111): CoCp(CO)₂ dissociates at its bond to CO", "sort": "dissociative adsorption", "process": "Steps of this sort occur in chemical vapour and atomic layer deposition. These molecules and this surface are one of many combinations that were calculated for comparison, and need not be a working process.", "equation": "CoCp(CO)₂ → Co(C₅H₅)(CO)* + CO*", "notation": "A star marks what is bound to the surface. Cp is cyclopentadienyl and CO is carbonyl.", "surface": "bare Rh(111)", "molecules": ["CoCp(CO)₂, dicarbonyl(cyclopentadienyl)cobalt"], "series": [{"series": "on several surfaces: CoCp(CO)₂ dissociates at its bond to CO", "what_changes": "the surface", "here": "bare Rh(111)"}, {"series": "on bare Rh(111): CoCp(CO)₂ loses one CO after another, the first as it arrives from the gas", "what_changes": "the number of ligands already lost", "here": 0}], "method": {"slab": "The slab was cut from the bulk crystal, with 4 atomic layers. The lowest 2 are held at the bulk's places. The cell has r²SCAN+rVV10's own lattice constants. For this record DFT relaxed all but the 32 held atoms of the slab's 64 (Rh₆₄), in a periodic cell of 10.71 by 10.71 Å at 120° (0.99 nm²) that is 27.5 Å high.", "dft": "Plane-wave PAW DFT in our DFT code, with a cutoff of 540 eV (around which the plane waves fade out), a 3×3 mesh of k-points centred on Γ, Gaussian smearing of 0.2 eV and a dipole correction. Each gas is one molecule in a box, at the same cutoff. Structures were converged on r²SCAN+rVV10's own forces, to 0.03 eV/Å unless a doubt says otherwise, by our optimiser, in which a learned potential only chooses the next point. Each energy is then a single point with a search for lower electronic states, magnetic ones included. That search keeps the metal's magnetic order. The values in rev-vdW-DF2 and RPBE are such single points on r²SCAN+rVV10's structures, and not those methods' own minima or saddles. RPBE has no dispersion term, so can put a state that dispersion binds, as it does a large adsorbed molecule, far too high.", "search": "Paths were searched with the potential PET-MAD (PET-MAD-S 1.6, learned from r²SCAN without spin), with D3(BJ) added. From 4 choices of reacting atoms it relaxed 224 poses with the bonds half made, tried to climb from 32 of them to saddles, and drove the bonds from 20 other starts, and found 52 paths, repeats included. The choices were of these sorts: over one Rh atom; with the molecule's Co brought to a Rh atom bonded to nine Rh, and its C to a Rh atom bonded to nine Rh. A second learned potential made 150 further searches for saddles and relaxed 200 poses of the adsorbed gas. The path that is given began as the second potential's proposal. 9 of the lowest paths were then tried in DFT. The record gives one that runs downhill from the gas if there is one, and otherwise the lowest, preferring those without side reactions. Each saddle has a negative curvature in DFT, and was followed down on both sides. A lower path, or another reaction altogether, may exist. Any barrier between the gas and the path's start wasn't searched for in DFT.", "zero_point_terms": "They are harmonic, from the vibrations of 17 atoms at and around the reacting bonds, with all the others held. Each is for r²SCAN+rVV10's own states, and needn't suit a method whose value is between others.", "warnings": "The optimiser's points go through the program's interface for dynamics, which can warn of a trajectory's energy whenever the search jumps to an unrelated structure. A real change of electronic state at a given structure shows against its single point, and is then listed as a doubt."}, "known_errors": ["This sort of step missed our check against measurements. Against 10 barriers from the gas to the dissociation of H₂, CH₄ and NH₃ on elemental metals, derived from experiments, r²SCAN+rVV10 was off by 0.34 eV on average (55% of their mean size), and too low in 9. Of 24 differences over 0.3 eV between those cases, r²SCAN+rVV10 had the right sign in 24, and was off by 0.26 eV (35%) on average. Most of the references are for a rigid face, where ours relaxes. That of H₂ on Ru is on the way in from the gas, where ours is a later saddle. No precursor was checked.", "In 97 random steps of this kind, searched with one potential, a second search with twice the tries found a path more than 0.1 eV lower, or one with no barrier, in 16, where barriers averaged 0.9 eV. Three slower ones hadn't ended, and neither search can find a mechanism that wasn't among its routes.", "On our structures, mostly of non-metals, VASP's single points repeated 133 of r²SCAN+rVV10's barriers to 0.008 eV on average (1% of their mean size), and 159 reaction energies to 0.012 eV (1%). A finer k-mesh moved such values by under 0.01 eV on average (under 1%), and by 0.17 eV at most.", "Energies are electronic ones, extrapolated to no smearing, with no zero-point, thermal or entropy terms and no spin–orbit coupling. They hold for this slab and coverage, and the slab's size wasn't varied for this case."], "doubts": ["Some of these results are doubtful; see the notes after them."], "reacting_bonds": {"site_and_mechanism": "with the molecule's Co brought to a Rh atom bonded to nine Rh, and its C to a Rh atom bonded to nine Rh (as the search began, since a pair that it drew together doesn't meet on the path)", "bonds_to_break": ["Co65–C78"], "pairs_that_the_search_drew_together": ["Co65–Rh55", "C78–Rh56"]}, "outcome": "One saddle was found on the path.", "values": [{"quantity": "barrier", "definition": "The energy of the saddle less that of the path's start.", "eV": {"r²SCAN+rVV10": 0.04, "rev-vdW-DF2": 0.06, "RPBE": 0.05}, "agreement": "The slab's 2 methods with dispersion span 0.02 eV.", "zero_point_term_to_add_eV": {"r²SCAN+rVV10": -0.01}}, {"quantity": "saddle's energy from the gas", "definition": "The energy of the saddle less that of the reactants apart. It's negative where the saddle lies below the gas's level.", "eV": {"r²SCAN+rVV10": -3.22, "rev-vdW-DF2": -2.76, "RPBE": -0.99}, "agreement": "The slab's 2 methods with dispersion agree on the sign, and span 0.46 eV, or 14% of r²SCAN+rVV10's value. RPBE, without dispersion, has the same sign as r²SCAN+rVV10.", "zero_point_term_to_add_eV": {"r²SCAN+rVV10": -0.04}}, {"quantity": "reverse barrier", "definition": "The energy of the saddle less that of the path's end.", "eV": {"r²SCAN+rVV10": 0.71, "rev-vdW-DF2": 0.67, "RPBE": 0.52}, "agreement": "The slab's 2 methods with dispersion span 0.04 eV, or 6% of r²SCAN+rVV10's value.", "zero_point_term_to_add_eV": {"r²SCAN+rVV10": 0.01}}, {"quantity": "adsorption energy", "definition": "The energy of the path's start less that of the reactants apart. It's negative where the gas binds, before it reacts. Only places near the reacting sites were searched.", "eV": {"r²SCAN+rVV10": -3.26, "rev-vdW-DF2": -2.82, "RPBE": -1.04}, "agreement": "The slab's 2 methods with dispersion agree on the sign, and span 0.44 eV, or 13% of r²SCAN+rVV10's value. RPBE, without dispersion, has the same sign as r²SCAN+rVV10.", "zero_point_term_to_add_eV": {"r²SCAN+rVV10": -0.03}}, {"quantity": "reaction energy", "definition": "The energy of the path's end less that of the reactants apart. It's negative where the step releases energy. The product is the minimum in which this path ends, and may not be the lowest.", "eV": {"r²SCAN+rVV10": -3.92, "rev-vdW-DF2": -3.44, "RPBE": -1.51}, "agreement": "The slab's 2 methods with dispersion agree on the sign, and span 0.48 eV, or 12% of r²SCAN+rVV10's value. RPBE, without dispersion, has the same sign as r²SCAN+rVV10.", "zero_point_term_to_add_eV": {"r²SCAN+rVV10": -0.05}}, {"quantity": "reaction energy to the lowest product found", "definition": "The same equation's energy, to the lowest product of a separate search over sites and conformers, which a learned potential proposed and DFT relaxed. No path to that product was calculated. This case's series take this value. Its route or site, before it relaxed: with the molecule's Co brought to a Rh atom bonded to nine Rh, and its C to a Rh atom bonded to nine Rh. In it C76 is bonded to O77, Rh57, Rh60 and Rh56.", "eV": {"r²SCAN+rVV10": -3.99, "rev-vdW-DF2": -3.5, "RPBE": -1.58}, "agreement": "The slab's 2 methods with dispersion agree on the sign, and span 0.49 eV, or 12% of r²SCAN+rVV10's value. RPBE, without dispersion, has the same sign as r²SCAN+rVV10."}], "rate_constants": {"about": "log₁₀ of rates in s⁻¹ over one saddle at one site, by harmonic transition-state theory. Each takes its method's energies, and r²SCAN+rVV10's quantum vibrations of the atoms that the zero-point terms cover, with those under 50 cm⁻¹ raised to that. The spread is that of the methods with dispersion. It isn't the whole error, since tunnelling, other paths, anharmonic motion and the other atoms' entropy are left out. None is given where a barrier is too low for the theory, or from a molecule that the method binds by under 3kT. They haven't been checked against measurements, and aren't rates of growth or etching.", "tables": [{"of": "From the path's start over the saddle. The molecule can desorb instead, so this doesn't rank gases by how readily they react.", "rates": [{"celsius": 100, "log10_per_second": {"r²SCAN+rVV10": null, "rev-vdW-DF2": 11.9, "RPBE": null}}]}, {"of": "Backwards from the path's end over the saddle.", "rates": [{"celsius": 100, "log10_per_second": {"r²SCAN+rVV10": 3.4, "rev-vdW-DF2": 3.8, "RPBE": 5.8}, "spread_in_decades": 0.4}, {"celsius": 200, "log10_per_second": {"r²SCAN+rVV10": 5.4, "rev-vdW-DF2": 5.8, "RPBE": 7.4}, "spread_in_decades": 0.4}, {"celsius": 300, "log10_per_second": {"r²SCAN+rVV10": 6.8, "rev-vdW-DF2": 7.1, "RPBE": 8.4}, "spread_in_decades": 0.3}, {"celsius": 400, "log10_per_second": {"r²SCAN+rVV10": 7.7, "rev-vdW-DF2": 8.0, "RPBE": 9.1}, "spread_in_decades": 0.3}]}]}, "notes": ["Where two minima follow each other on the path, the saddle between them wasn't located. They can differ in conformation or in bonding.", "In rev-vdW-DF2 the atoms' moments differ much from r²SCAN+rVV10's in the surface before the step, the path's start, the saddle and the path's end.", "In RPBE the atoms' moments differ much from r²SCAN+rVV10's in the surface before the step, the path's start, the saddle and the path's end."], "states": {"about": "All of these are r²SCAN+rVV10's, unless a key names another method. An atom's number is its place in the cell, and a bonded neighbour is any atom within about 1.3 times the sum of the covalent radii, which at a saddle can be a mere contact. Energies count from the surface before the step, with any arriving gas far away. An imaginary wavenumber is from DFT's curvature along a direction that the optimiser's model gave, so its size is a lower limit. Atoms' moments are Hirshfeld's. Where a molecule has no bound empty level, its LUMO is a state of its box. A d band's centre is taken from 10 eV below the Fermi level to 5 eV above. The dipole is the whole cell's, and is positive where its positive end is on top.", "in_order": [{"state": "the surface before the step", "is": "a minimum", "bonded_neighbours_Å": {"Rh55": "9 Rh at 2.66 to 2.68", "Rh56": "9 Rh at 2.66 to 2.68"}, "bader_charges_e": {"Rh55": -0.05, "Rh56": -0.05}, "moments_muB": {"cell": 0.5, "Rh55": -0.46, "Rh56": -0.46}, "work_function_eV": 5.22, "d_band_centres_from_the_fermi_level_eV": {"Rh55": -1.95, "Rh56": -1.95}, "cell's_moment_by_method_muB": {"r²SCAN+rVV10": 0.5, "rev-vdW-DF2": 0.0, "RPBE": 0.0}, "dipole_e_Å": 0.01}, {"state": "the arriving gas", "is": "a molecule of CoC₇H₅O₂", "lengths_Å": {"Co65–C78": 1.71}, "bonded_neighbours_Å": {"Co65": "C76 1.71, C78 1.71, C67 2.05, C70 2.06, C69 2.09, C66 2.09, C68 2.09", "C78": "O79 1.15, Co65 1.71"}, "bader_charges_e": {"Co65": 0.68, "C78": 0.97}, "homo_lumo_gap_eV": {"r²SCAN+rVV10": 3.02}}, {"state": "the path's start", "is": "a minimum", "energy_eV": -3.26, "lengths_Å": {"Co65–C78": 1.93, "Co65–Rh55": 2.6, "C78–Rh56": 3.08}, "bonded_neighbours_Å": {"Rh55": "C76 1.92, Co65 2.60, 9 Rh at 2.67 to 2.82", "Rh56": "9 Rh at 2.62 to 2.73", "Co65": "C78 1.93, C76 1.93, C66 2.05, C67 2.08, C70 2.08, C69 2.16, C68 2.16, Rh60 2.59, Rh55 2.60, Rh59 2.64", "C78": "O79 1.18, Rh60 1.92, Co65 1.93"}, "bader_charges_e": {"Rh55": 0.02, "Rh56": -0.01, "Co65": 0.65, "C78": 0.85, "sum over the atoms from the gas": -0.1}, "moments_muB": {"cell": 0.85, "Rh55": -0.14, "Rh56": -0.45, "Co65": -0.21, "C78": 0.0}, "work_function_eV": 4.51, "dipole_e_Å": 0.4, "other_bonds_since_the_reactants": "Rh55–C76, Rh59–Co65, Rh60–Co65 and Rh60–C78 formed"}, {"state": "intermediate 1", "is": "a minimum", "energy_eV": -3.26, "lengths_Å": {"Co65–C78": 1.95, "Co65–Rh55": 2.57, "C78–Rh56": 3.17}, "other_bonds_since_the_reactants": "Rh55–C76, Rh59–Co65, Rh60–Co65 and Rh60–C78 formed"}, {"state": "the saddle", "is": "a saddle", "energy_eV": -3.22, "lengths_Å": {"Co65–C78": 2.27, "Co65–Rh55": 2.54, "C78–Rh56": 3.29}, "imaginary_wavenumber_per_cm": 147, "bonded_neighbours_Å": {"Rh55": "C76 1.94, Co65 2.54, 9 Rh at 2.66 to 2.79", "Rh56": "9 Rh at 2.62 to 2.74", "Co65": "C76 1.90, C66 2.07, C67 2.07, C70 2.08, C68 2.10, C69 2.13, C78 2.27, Rh55 2.54, Rh59 2.56, Rh60 2.64", "C78": "O79 1.16, Rh60 1.85, Co65 2.27"}, "bader_charges_e": {"Rh55": 0.01, "Rh56": -0.01, "Co65": 0.63, "C78": 0.91, "sum over the atoms from the gas": -0.08}, "moments_muB": {"cell": 1.12, "Rh55": -0.11, "Rh56": -0.44, "Co65": 0.0, "C78": 0.0}, "work_function_eV": 4.47, "dipole_e_Å": 0.42, "other_bonds_since_the_reactants": "Rh55–C76, Rh59–Co65, Rh60–Co65 and Rh60–C78 formed"}, {"state": "the path's end", "is": "a minimum", "energy_eV": -3.92, "lengths_Å": {"Co65–C78": 3.59, "Co65–Rh55": 2.56, "C78–Rh56": 3.56}, "bonded_neighbours_Å": {"Rh55": "C76 2.05, Co65 2.56, 9 Rh at 2.66 to 2.77", "Rh56": "O77 2.22, C76 2.38, 9 Rh at 2.61 to 2.79", "Co65": "C76 1.82, C66 2.04, C67 2.04, C70 2.05, C68 2.06, C69 2.09, Rh59 2.42, Rh55 2.56, Rh60 2.60", "C78": "O79 1.18, Rh61 2.04, Rh57 2.08, Rh60 2.12"}, "bader_charges_e": {"Rh55": 0.0, "Rh56": 0.15, "Co65": 0.62, "C78": 0.78, "sum over the atoms from the gas": -0.39}, "moments_muB": {"cell": 1.6, "Rh55": -0.12, "Rh56": -0.17, "Co65": 0.06, "C78": 0.0}, "work_function_eV": 4.64, "dipole_e_Å": 0.33, "other_bonds_since_the_reactants": "Rh55–C76, Rh56–C76, Rh56–O77, Rh57–C78, Rh59–Co65, Rh60–Co65, Rh60–C76, Rh60–C78 and 1 more formed"}]}, "structures": {"about": "Positions in Å of the reacting groups and the atoms that hold them, with the vacuum along +z. The slab is periodic in its plane, so two bonded atoms may be printed a cell apart. The minima and saddles are r²SCAN+rVV10's.", "the path's start": "Rh55 5.33 1.53 12.68; Rh56 3.98 3.89 12.48; Rh57 5.34 6.22 12.50; Rh59 8.04 1.54 12.51; Rh60 6.70 3.90 12.68; Rh61 8.04 6.20 12.50; Co65 6.77 2.28 14.70; C66 6.81 2.22 16.75; C67 6.87 0.89 16.25; C68 8.07 0.74 15.50; C69 8.75 1.98 15.52; C70 7.98 2.90 16.29; H71 6.02 2.66 17.34; H72 6.12 0.13 16.40; H73 8.40 -0.17 15.02; H74 9.71 2.19 15.05; H75 8.22 3.93 16.46; C76 4.91 1.78 14.54; O77 4.02 1.70 15.30; C78 6.26 4.13 14.54; O79 5.87 4.95 15.29", "the saddle": "Rh55 5.32 1.52 12.65; Rh56 3.97 3.89 12.49; Rh57 5.34 6.22 12.49; Rh59 8.05 1.54 12.51; Rh60 6.70 3.88 12.75; Rh61 8.04 6.21 12.50; Co65 6.77 2.07 14.66; C66 6.93 2.29 16.71; C67 6.59 0.95 16.39; C68 7.63 0.39 15.59; C69 8.64 1.39 15.43; C70 8.19 2.56 16.10; H71 6.33 2.99 17.27; H72 5.67 0.45 16.67; H73 7.66 -0.61 15.19; H74 9.59 1.26 14.93; H75 8.71 3.51 16.12; C76 4.89 1.91 14.50; O77 3.95 1.98 15.21; C78 6.51 4.32 14.53; O79 6.35 4.97 15.48", "the path's end": "Rh55 5.38 1.52 12.58; Rh56 3.93 3.88 12.53; Rh57 5.35 6.21 12.57; Rh59 8.09 1.52 12.49; Rh60 6.72 3.84 12.72; Rh61 8.05 6.18 12.58; Co65 6.92 2.00 14.56; C66 6.96 2.62 16.50; C67 6.41 1.31 16.41; C68 7.39 0.45 15.84; C69 8.56 1.23 15.59; C70 8.29 2.57 15.98; H71 6.45 3.51 16.83; H72 5.40 1.03 16.67; H73 7.27 -0.60 15.61; H74 9.49 0.87 15.17; H75 8.95 3.42 15.87; C76 5.38 2.87 14.13; O77 4.42 3.42 14.65; C78 6.73 5.54 13.99; O79 6.70 5.64 15.17"}, "notes_on_the_results": {"doubts": ["In r²SCAN+rVV10 this slab is slightly lower with weak magnetic moments, which are probably an artefact of the functional."]}, "run_times": ["search for the step's paths with the learned potential PET-MAD and D3(BJ) (79 atoms): 1,235 s on 16 vCPUs (Intel Xeon).", "first guesses at the step's saddles with the learned potential PET-MAD and D3(BJ) (79 atoms): 328 s on 16 vCPUs (Intel Xeon).", "searches for saddles and their ends with a learned potential, and not DFT, 3 runs (79 atoms): 19 to 41 s each on one shared H100.", "turning groups about their bonds, with no energies: 2 s on 4 vCPUs (AMD EPYC).", "relaxations with a learned potential, and not DFT, 2 runs (79 atoms): 64 to 65 s each on one shared H100.", "checks of the proposed structures with the learned potential PET-MAD and D3(BJ), 2 runs (79 atoms): 28 to 111 s each on 8 vCPUs (AMD EPYC).", "r²SCAN+rVV10 relaxation in our DFT code, with the learned potential PET-MAD choosing the steps (64 atoms): 126 s on 16 vCPUs (AMD EPYC).", "r²SCAN+rVV10 single point in our DFT code, with a search for lower electronic states (64 atoms): 2,441 s on 16 vCPUs (AMD EPYC).", "r²SCAN+rVV10 relaxation in our DFT code, with the learned potential PET-MAD choosing the steps, 8 runs (64 to 79 atoms): 311 to 1,673 s each on 32 vCPUs (AMD EPYC, AMD EPYC 9755, Intel Xeon).", "r²SCAN+rVV10 single point in our DFT code, with a search for lower electronic states, 12 runs (64 to 79 atoms): 337 to 1,110 s each on 32 vCPUs (AMD EPYC, AMD EPYC 9755, Intel Xeon).", "r²SCAN+rVV10 relaxation of a molecule in our DFT code, with the learned potential PET-MAD choosing the steps, 2 runs (15 atoms): 43 to 126 s each on 8 vCPUs (AMD EPYC).", "r²SCAN+rVV10 single point of a molecule in our DFT code, with a search for lower electronic states (15 atoms): 55 s on 8 vCPUs (AMD EPYC).", "r²SCAN+rVV10 search for saddles and their ends in our DFT code, with the learned potential PET-MAD choosing the steps (79 atoms): 12,626 s on 32 vCPUs (Intel Xeon).", "search for the lowest product with the learned potential PET-MAD and D3(BJ) (79 atoms): 335 s on 16 vCPUs (Intel Xeon).", "rev-vdW-DF2 single point in our DFT code, with a search for lower electronic states, 2 runs (64 to 79 atoms): 107 to 286 s each on 32 vCPUs (AMD EPYC, AMD EPYC 9755).", "RPBE single point in our DFT code, with a search for lower electronic states, 2 runs (64 to 79 atoms): 135 to 304 s each on 32 vCPUs (AMD EPYC).", "rev-vdW-DF2 single point of a molecule in our DFT code, with a search for lower electronic states (15 atoms): 26 s on 8 vCPUs (AMD EPYC).", "RPBE single point of a molecule in our DFT code, with a search for lower electronic states (15 atoms): 24 s on 8 vCPUs (AMD EPYC).", "rev-vdW-DF2 single points on 3 structures in our DFT code, with a search for lower electronic states (79 atoms): 1,324 s on 32 vCPUs (Intel Xeon).", "RPBE single points on 3 structures in our DFT code, with a search for lower electronic states (79 atoms): 797 s on 32 vCPUs (Intel Xeon).", "r²SCAN+rVV10 force constants by finite differences in our DFT code, 4 runs (64 to 79 atoms): 601 to 8,139 s each on 32 vCPUs (AMD EPYC 9755, Intel Xeon).", "r²SCAN+rVV10 force constants by finite differences in our DFT code (15 atoms): 540 s on 8 vCPUs (AMD EPYC)."]}